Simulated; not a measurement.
{"what": "The passage of one Zr atom through monolayer 1H-MoS₂ with two S vacancies, one in each face and as close as they can be.", "series": ["Metals through monolayer 1H-MoS₂ with two S vacancies, one in each face and as close as they can be (the metal changes)", "Zr through openings in monolayer 1H-MoS₂ (the opening changes)", "Zr through sheets with two chalcogen vacancies, one in each face and as close as they can be (the sheet changes)"], "method": "Plane-wave PAW DFT in our DFT code, with a smooth cutoff about 450 eV, Gaussian smearing of 0.01 eV, a dipole correction and a search for lower electronic states at each minimum and top. Structures, and every value that names no other method, are from r²SCAN+rVV10 on Γ alone, at its own lattice constant. The values of HSE06+rVV10, rev-vdW-DF2, RPBE are single points at those structures, and not their own minima or saddles. HSE06's rVV10 has our DFT code's own fitted damping. RPBE has no dispersion. VASP 6.6.1 repeated r²SCAN+rVV10's single points with its own PAW datasets, at 600 eV. Each value under energies includes the change that r²SCAN+rVV10 gave on a Γ-centred 3×3 k-mesh. The periodic cell is neutral, with one guest, and the sheet free-standing, with no substrate, metal film or field. Energies are static, with no zero-point or thermal terms, and with collinear spin and no spin–orbit coupling.", "search": "The learned potential PET-MAD-S 1.6 proposed the structures: it dropped the atom on up to ten spots of each face (or of one, where they're alike) and put it at 16 random places in the sheet, all within 2.4 Å of the defect's middle, and relaxed 8 ways through, of which 3 had their minima relaxed in DFT. The minima and tops given here were then relaxed in r²SCAN+rVV10, with every atom free and the cell fixed, the tops by a climbing elastic band. The atom was also dropped into the widest channel in r²SCAN+rVV10 itself. The path is the lowest over all those hops, which may be joined through copies by symmetry. Hops that looked far lower than the highest weren't climbed. No path was tried on which the atom stays behind in place of one of the sheet's, so a lower route may exist.", "lab_check": "The barriers are unchecked, as we found no measured one for a metal's passage through a known opening. Against related measurements, mostly on supported sheets or bulk crystals, r²SCAN+rVV10 missed two of our marks. Taking a top under the free atom's energy plus 0.3 eV as passable, it gave 4 of 5 reported outcomes (3 of them inferred with DFT's help), but not the only one that was blocked, Au at bilayer silica. For K on graphene it gave a binding 46% (0.46 eV) stronger, and a height just over 7% lower, than those on graphite, against marks of 25% and 7%. It met our marks on 6 bond lengths in graphene's holes (1.2% off on average; 4 are EXAFS fits of N-doped carbon powders) and on adatoms' sites and magnetism (5 of 6 right, but not Co's site).", "known_errors": "The search can miss a lower path or minimum. A second one, with other random starts and twice the effort, moved 5 of 58 random cases' barriers by over 0.1 eV: one down by 0.4 eV (53%), and four up by 8 to 14%. Another learned potential led DFT to a barrier over 0.1 eV lower in 2 of 27 (by 4 to 5%), and to such a deeper minimum in 1 of 28 (by 7% of its binding). Cells about twice as large moved 10 barriers by 0.05 eV on average (1.5% of their mean, but 45% of the smallest), and their binding energies by up to 7%, though the cases that depend most on the k-mesh weren't among them. In 4 cases VASP, on the same structures, differed by up to 0.02 eV in the barrier (at most 8%) and up to 0.13 eV in the binding energy (29% of that one).", "definitions": "A minimum counts if the guest has pulled none of the sheet's atoms from its place and lies within 3.2 Å of the defect's axis, or else only where no other was found. A landing is the lowest such one that an atom dropped from that side relaxed into, which can lie within the sheet, or at which the proposed paths stopped at over 2.1 Å from the middle on that side, if the way from there has the same top. A barrier is the path's top over that landing, so it leaves out the energy to get away again afterwards. The binding energy is the free atom's and the empty sheet's, less that of the deepest minimum that counts, which needn't lie on the path. A height is over the sheet's middle plane, as that lies about the atom. The solid metal is hcp Zr.", "empty_sheet": {"cell": "Mo27S52", "unstrained_lattice_constant_A": 3.172, "faces_are_alike": true, "widest_straight_channel_radius_to_the_nuclei_A": 1.73, "cell_moment_muB": {"r²SCAN+rVV10": 0.0, "HSE06+rVV10": 0.0, "rev-vdW-DF2": 0.0, "RPBE": 0.0, "r²SCAN+rVV10 in VASP": 0.0}, "highest_filled_and_lowest_empty_level_from_the_upper_vacuum_eV": {"r²SCAN+rVV10": [-6.07, -4.88], "HSE06+rVV10": [-6.38, -4.7]}, "about": "This is the lowest form that was found from starts near the plain cut. One whose atoms have hopped to other sites could be lower.", "largest_move_as_the_opening_relaxed_A": 0.18}, "free_atom_moment_muB": {"r²SCAN+rVV10": 4.0, "HSE06+rVV10": 4.0, "rev-vdW-DF2": 2.0, "RPBE": 2.0, "r²SCAN+rVV10 in VASP": 4.0}, "energies": {"barrier_from_above_eV": {"r²SCAN+rVV10": 4.11, "HSE06+rVV10": 3.68, "rev-vdW-DF2": 4.04, "RPBE": 4.29, "r²SCAN+rVV10 in VASP": 4.14}, "binding_energy_eV": {"r²SCAN+rVV10": 6.27, "HSE06+rVV10": 6.86, "rev-vdW-DF2": 6.5, "RPBE": 5.54, "r²SCAN+rVV10 in VASP": 6.24}, "top_over_the_free_atom_eV": {"r²SCAN+rVV10": -2.15, "HSE06+rVV10": -3.17, "rev-vdW-DF2": -2.46, "RPBE": -1.25, "r²SCAN+rVV10 in VASP": -2.1}, "deepest_minimum_over_the_solid_metal_eV": {"r²SCAN+rVV10": -0.31}, "top_over_the_solid_metal_eV": {"r²SCAN+rVV10": 3.8}, "deepest_minimum_over_an_adatom_on_the_perfect_sheet_eV": {"r²SCAN+rVV10": -3.31, "HSE06+rVV10": -3.73, "rev-vdW-DF2": -3.1, "RPBE": -3.02}, "top_over_an_adatom_on_the_perfect_sheet_eV": {"r²SCAN+rVV10": 0.81, "HSE06+rVV10": -0.04, "rev-vdW-DF2": 0.94, "RPBE": 1.27}}, "agreement": {"barrier_from_above": "The 4 functionals span 0.61 eV (15% of r²SCAN+rVV10's value), and agree on the sign.", "binding_energy": "The 4 functionals span 1.32 eV (21% of r²SCAN+rVV10's value), and agree on the sign.", "top_over_the_free_atom": "The 4 functionals span 1.92 eV (89% of r²SCAN+rVV10's value), and agree on the sign."}, "rates": {"about": "log₁₀ of the passages a second of an atom at the upper landing, by Arrhenius's law with an assumed, and not calculated, attempt frequency of 10¹³ per second. It leaves out getting away on the far side, and the atom's leaving by easier ways.", "at_100_C": {"r²SCAN+rVV10": -42.5, "HSE06+rVV10": -36.7, "rev-vdW-DF2": -41.6, "RPBE": -44.9, "spread_in_decades": 8.2}, "at_400_C": {"r²SCAN+rVV10": -17.8, "HSE06+rVV10": -14.6, "rev-vdW-DF2": -17.2, "RPBE": -19.1, "spread_in_decades": 4.6}}, "landing_from_above": {"height_A": 1.98, "nearest_neighbours_A": {"Mo": [2.68, 2.68, 2.68]}, "guest_hirshfeld_moment_muB": 0.0, "guest_bader_charge_e": 1.34, "largest_move_of_a_sheet_atom_A": 0.15, "cell_moment_muB": {"r²SCAN+rVV10": 0.0, "HSE06+rVV10": 0.0, "rev-vdW-DF2": 0.0, "RPBE": 0.0, "r²SCAN+rVV10 in VASP": 0.0}, "highest_filled_and_lowest_empty_level_from_the_upper_vacuum_eV": {"r²SCAN+rVV10": [-5.5, -4.29], "HSE06+rVV10": [-5.84, -4.08]}}, "top_of_the_path": {"height_A": 0.0, "nearest_neighbours_A": {"Mo": [2.41, 2.55, 2.87, 2.88], "S": [2.72, 2.72, 2.86, 2.86]}, "guest_hirshfeld_moment_muB": 0.0, "guest_bader_charge_e": 1.31, "sheet_bonds_made": ["Mo–S from 4.14 to 2.50 Å", "Mo–S from 4.14 to 2.50 Å"], "largest_move_of_a_sheet_atom_A": 1.74, "cell_moment_muB": {"r²SCAN+rVV10": 0.0, "HSE06+rVV10": 0.0, "rev-vdW-DF2": 0.0, "RPBE": 0.0, "r²SCAN+rVV10 in VASP": 0.0}, "highest_filled_and_lowest_empty_level_from_the_upper_vacuum_eV": {"r²SCAN+rVV10": [-5.4, -4.8], "HSE06+rVV10": [-5.72, -4.74]}, "energy_of_bending_the_sheet_alone_eV": 5.27}, "path": {"about": "From above to below, in r²SCAN+rVV10, without the finer mesh. Energies count from the landing from above, and the images' include the smearing's entropy.", "steps": [{"minimum_eV": 0.0, "height_A": 1.98, "nearest_neighbours_A": {"Mo": [2.68, 2.68, 2.68]}}, {"hop": "climbed", "top_eV": 4.06, "images_height_A": [1.98, 1.81, 1.51, 0.66, 0.0, -0.78, -1.5, -1.84, -1.98], "images_eV": [0.0, 1.24, 2.73, 3.99, 4.06, 4.0, 2.74, 1.05, 0.0], "images_cell_moment_muB": [0, 0, 0, 0, 0, 0, 0, 0, 0]}, {"minimum_eV": 0.0, "height_A": -1.98, "nearest_neighbours_A": {"Mo": [2.68, 2.68, 2.68]}}], "crosses_this_far_from_the_axis_A": 1.1, "higher_paths_tops_eV": [5.15, 5.33]}, "structures": {"about": "Cartesian positions in Å, from r²SCAN+rVV10, of the guest and of 24 of the sheet's atoms about its way.", "cell": [[14.276, 8.242, 0.0], [-14.276, 8.242, 0.0], [0.0, 0.0, 17.0]], "empty": ["Mo 3.12 -1.80 0.00", "S 4.73 -2.73 1.55", "S 4.73 -2.73 -1.55", "Mo 1.43 0.82 0.00", "S 3.05 0.02 1.55", "S 3.05 0.02 -1.55", "Mo 4.71 0.92 0.00", "Mo -1.43 0.82 0.00", "S -1.54 2.63 1.55", "S -1.54 2.63 -1.55", "Mo 0.00 3.60 0.00", "S 1.54 2.63 1.55", "S 1.54 2.63 -1.55", "Mo 3.15 3.62 0.00", "Mo -1.56 -4.54 0.00", "Mo -3.12 -1.80 0.00", "S -1.51 -2.65 1.55", "S -1.51 -2.65 -1.55", "Mo 1.56 -4.54 0.00", "Mo 0.00 -1.65 0.00", "S 1.51 -2.65 1.55", "S 1.51 -2.65 -1.55", "S -3.05 0.02 1.55", "S -3.05 0.02 -1.55"], "landing_from_above": ["Zr 0.00 0.00 1.92", "Mo 3.15 -1.82 -0.03", "S 4.73 -2.73 1.55", "S 4.77 -2.75 -1.55", "Mo 1.51 0.87 -0.11", "S 3.03 0.00 1.53", "S 3.15 -0.03 -1.61", "Mo 4.72 0.91 0.00", "Mo -1.51 0.87 -0.11", "S -1.52 2.62 1.53", "S -1.55 2.74 -1.61", "Mo 0.00 3.63 -0.03", "S 1.52 2.62 1.53", "S 1.55 2.74 -1.61", "Mo 3.15 3.63 0.00", "Mo -1.57 -4.54 0.00", "Mo -3.15 -1.82 -0.03", "S -1.51 -2.62 1.53", "S -1.60 -2.71 -1.61", "Mo 1.57 -4.54 0.00", "Mo 0.00 -1.75 -0.11", "S 1.51 -2.62 1.53", "S 1.60 -2.71 -1.61", "S -3.03 0.00 1.53", "S -3.15 -0.03 -1.61"], "top_of_the_path": ["Zr 1.12 -0.09 0.00", "Mo 3.31 -1.93 0.00", "S 4.83 -2.80 1.60", "S 4.83 -2.80 -1.60", "Mo 2.93 1.70 0.00", "S 3.34 -0.09 1.58", "S 3.34 -0.09 -1.58", "Mo 5.13 0.66 0.00", "Mo -1.66 0.65 0.00", "S -1.55 2.54 1.53", "S -1.55 2.54 -1.53", "Mo -0.04 3.60 0.00", "S 1.62 2.88 1.59", "S 1.62 2.88 -1.59", "Mo 3.09 4.12 0.00", "Mo -1.70 -4.61 0.00", "Mo -3.32 -1.90 0.00", "S -1.82 -2.81 1.64", "S -1.82 -2.81 -1.64", "Mo 1.50 -4.44 0.00", "Mo -0.44 -1.93 0.00", "S 1.40 -2.50 1.52", "S 1.40 -2.50 -1.52", "S -3.21 -0.09 1.59", "S -3.21 -0.09 -1.59"]}, "run_times": ["relaxation with r²SCAN+rVV10 in our DFT code (3 atoms): 6 s on 8 vCPUs (AMD EPYC).", "starting structures, relaxed by the learned potential PET-MAD-S 1.6 (79 atoms): 47 s on 4 vCPUs (AMD EPYC).", "r²SCAN+rVV10 relaxations in our DFT code, with searches for lower electronic states, 19 runs (79 to 80 atoms): 88 to 515 s each on 16 vCPUs (AMD EPYC).", "a search for resting places and paths, by the learned potential PET-MAD-S 1.6 (80 atoms): 1,912 s on 8 vCPUs (AMD EPYC).", "r²SCAN+rVV10 climbing elastic band in our DFT code, with a search for lower electronic states at its top, 3 runs (80 atoms): 819 to 1,193 s each on 16 vCPUs (AMD EPYC).", "single points in our DFT code, with searches for lower electronic states, by r²SCAN+rVV10, rev-vdW-DF2, RPBE, 4 runs (1 to 80 atoms): 116 to 778 s each on 16 vCPUs (AMD EPYC).", "HSE06+rVV10 single point in our DFT code, started from r²SCAN+rVV10's, with searches for lower electronic states, 3 runs (1 to 80 atoms): 15 to 64 s each on one H200.", "single points in our DFT code, with searches for lower electronic states, by r²SCAN+rVV10 (79 atoms): 192 s on 16 vCPUs (AMD EPYC).", "r²SCAN+rVV10 single points of the free atom in our DFT code, from 2 starts of its spin, with searches for lower electronic states (1 atoms): 251 s on 8 vCPUs (Intel Xeon).", "rev-vdW-DF2 single points of the free atom in our DFT code, from 2 starts of its spin, with searches for lower electronic states (1 atoms): 97 s on 8 vCPUs (AMD EPYC).", "RPBE single points of the free atom in our DFT code, from 2 starts of its spin, with searches for lower electronic states (1 atoms): 145 s on 8 vCPUs (Intel Xeon).", "HSE06+rVV10 single points of the free atom in our DFT code, from 2 starts of its spin, with searches for lower electronic states (1 atoms): 185 s on 8 vCPUs (AMD EPYC).", "HSE06+rVV10 single point in our DFT code, started from r²SCAN+rVV10's, with searches for lower electronic states (79 atoms): 34 s on one H100.", "r²SCAN+rVV10 relaxation of the solid metal in our DFT code (2 atoms): 18 s on 8 vCPUs (Intel Xeon)."]}